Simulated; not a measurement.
{"formula": "Sc2AgAl3", "space_group": "P-6m2", "property": "plasma frequency and Fermi velocity", "method": {"name": "r²SCAN", "program": "The DFT code and BoltzTraP2 26.3.1", "known_error": "In our tests on 28 metals, its plasma frequencies missed the measured ones by 13% in the median and were mostly too high, most of all in the magnets Fe and FeSn, at 1.7 and 2.6 times the measured."}, "notes": ["BoltzTraP2 interpolated the bands from 1635 irreducible k-points. The sums over the Fermi surface are at 300 K, without spin–orbit coupling. The plasma frequency is Drude's, unscreened. All electrons are taken to have one mean free path λ, which isn't calculated. Correlations that make electrons heavier are left out."], "values": {"plasma_frequency_eV": 4.19, "rms_fermi_velocity_1e5_m_per_s": 4.61, "resistivity_times_mean_free_path_1e-16_ohm_m2": 13.9, "lowest_plasma_frequency_eV": 3.99, "highest_plasma_frequency_eV": 4.56, "resistivity_times_mean_free_path_along_best_axis_1e-16_ohm_m2": 12.0, "resistivity_times_mean_free_path_along_worst_axis_1e-16_ohm_m2": 15.2}, "structure": {"cell": {"a": 4.505, "c": 6.306}, "sites": [["Sc", "2g", 0, 0, 0.2487], ["Ag", "1c", "1/3", "2/3", 0], ["Al", "1d", "1/3", "2/3", 0.5], ["Al", "1e", "2/3", "1/3", 0], ["Al", "1f", "2/3", "1/3", 0.5]], "relaxed_in": "r²SCAN", "starting_structure": "a calculated one, made by putting other elements into a structure from the Materials Project or the Crystallography Open Database and relaxing it with the learned potential PET-OMat"}, "ground_state": {"method": "r²SCAN", "program": "dft", "energy_above_hull_meV_per_atom": 40, "magnetic_order": "none"}, "notes_on_the_results": {"notes": ["The plasma frequency is 3.99 eV in the ab plane and 4.56 along c, with a root mean square of 4.19. On their own k-mesh, these sums have 0.58 states per eV and atom at the Fermi level.", "The resistivity times λ is 15.2 × 10⁻¹⁶ Ω m² in the ab plane and 12.0 along c, with a harmonic mean of 13.9.", "The remaining notes are on the crystal's structure and ground state.", "The crystal's relaxation began in space group P3m1 with 6 atoms in the primitive cell, and ended within 0.03 Å of the higher symmetry of space group P-6m2.", "The crystal lies 40 meV per atom above another structure of this formula, one from our own calculations in space group P6_3/mmc."]}, "run_times": {"this_property": ["r²SCAN single point with band energies, 2 runs (6 atoms, 525 k-points): 11 s (bands at 94 k-points) and 16 s (bands at 231 k-points) on 4 vCPUs (AMD EPYC).", "r²SCAN single point with band energies, 5 runs (6 atoms, 525 k-points): from 7 s (bands at 320 k-points) to 19 s (bands at 1,635 k-points) on 16 vCPUs (AMD EPYC), summing to 56 s.", "BoltzTraP2, band interpolation and Boltzmann transport, 4 runs (6 atoms, 5 bands): from 8 s (94 irreducible k-points) to 18 s (1,635 irreducible k-points) on 4 vCPUs (Intel Xeon), summing to 43 s.", "Together these used 20 vCPU-minutes."]}}